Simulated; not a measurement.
{"material": "amorphous Sb₂₀Ge₁₆Se₆₄", "nominal_atomic_percent": {"Ge": 16.0, "Sb": 20.0, "Se": 64.0}, "how_its_cells_were_made": "A learned potential (a NEP) cooled 6 melts of about 100 atoms (starting temperature 1200 K) at 0.7 K/ps, under 0.3 GPa, and another, PET-MAD, annealed them. VASP, in r²SCAN+rVV10 without spin, then relaxed each glass's atoms and volume at 0 K. The melts were cooled under a load, which was chosen to bring six trial glasses near their measured densities. So fast a quench leaves more disorder than a real glass has, and the composition may really crystallise or unmix.", "cell": "Number 5 of 6. One cell's values scatter about the glass's.", "atoms_in_the_cell": {"Ge": 16, "Sb": 20, "Se": 64}, "structure": {"method": "A learned potential's quench, last relaxed in r²SCAN+rVV10 by our DFT code.", "cubic_cell_side_angstrom": 14.503, "positions_angstrom": {"Ge": [[9.09, 2.14, 7.86], [9.72, 13.22, 3.25], [13.89, 2.6, 11.16], [7.66, 11.62, 0.88], [3.81, 7.5, 0.31], [12.96, 1.31, 3.46], [9.26, 4.27, 1.14], [6.19, 11.66, 4.07], [0.65, 8.9, 5.87], [3.04, 1.09, 0.8], [3.99, 0.01, 4.04], [0.57, 8.56, 9.0], [10.95, 10.54, 1.37], [7.86, 1.48, 10.63], [5.58, 9.99, 12.84], [11.68, 0.05, 6.19]], "Sb": [[10.4, 12.73, 9.38], [14.19, 3.38, 0.82], [4.25, 3.48, 10.41], [4.11, 7.3, 9.96], [8.9, 5.03, 4.87], [10.64, 2.3, 12.76], [7.9, 8.52, 6.92], [11.71, 8.09, 6.84], [1.1, 6.08, 12.21], [14.43, 13.9, 8.96], [12.83, 9.53, 13.23], [4.8, 13.6, 12.74], [1.43, 7.1, 2.57], [2.95, 11.96, 9.42], [9.61, 7.29, 14.35], [9.46, 9.35, 10.64], [4.37, 7.39, 5.28], [13.63, 5.17, 8.54], [14.44, 12.47, 2.25], [4.57, 3.31, 5.79]], "Se": [[8.14, 12.8, 4.94], [5.53, 11.93, 1.8], [8.28, 11.3, 9.23], [0.73, 1.85, 9.39], [5.97, 8.42, 0.07], [13.89, 0.15, 5.34], [10.34, 2.15, 0.87], [2.16, 3.11, 1.58], [11.16, 12.38, 6.84], [2.15, 5.44, 9.73], [8.4, 5.05, 13.58], [11.75, 10.57, 10.16], [11.47, 1.78, 7.78], [5.93, 9.17, 10.66], [7.5, 4.35, 2.75], [11.79, 5.48, 6.72], [5.92, 5.42, 9.91], [2.79, 5.14, 5.39], [3.87, 6.14, 2.24], [2.04, 13.59, 7.55], [4.59, 13.85, 10.19], [4.53, 12.67, 5.44], [0.2, 10.46, 7.64], [11.65, 11.78, 3.29], [12.22, 4.15, 10.57], [6.06, 2.07, 11.95], [2.06, 8.94, 10.79], [13.43, 0.24, 1.43], [5.94, 1.1, 3.2], [10.55, 0.87, 4.12], [12.48, 8.77, 1.24], [7.51, 11.41, 13.01], [3.65, 6.13, 12.85], [9.54, 7.45, 8.86], [10.88, 5.9, 1.66], [13.26, 8.54, 4.58], [9.22, 0.21, 12.13], [4.53, 8.55, 7.69], [6.34, 9.36, 4.46], [8.77, 3.51, 9.76], [0.05, 5.94, 0.54], [8.92, 13.65, 1.07], [2.72, 13.64, 2.21], [5.42, 1.42, 0.92], [8.09, 2.67, 5.82], [13.28, 3.6, 3.41], [2.69, 1.61, 5.12], [4.16, 2.23, 8.16], [1.25, 7.07, 7.28], [13.19, 7.41, 9.84], [0.89, 12.51, 10.92], [7.8, 0.25, 8.56], [8.77, 9.92, 2.11], [7.01, 6.05, 6.36], [1.96, 8.91, 0.7], [11.36, 7.4, 12.45], [3.6, 11.22, 13.06], [11.03, 11.38, 13.67], [9.79, 8.41, 5.13], [12.84, 0.9, 12.44], [2.53, 0.39, 13.13], [0.21, 11.81, 14.43], [2.51, 9.28, 4.47], [1.1, 3.46, 12.6]]}}, "density": {"method": "The volume that VASP's r²SCAN+rVV10 gave after the learned potential's quench.", "known_error": "It was about 4% under the measured density in 32 chalcogenide glasses and films.", "g_per_cm3": 4.71}, "thermal_conductivity": {"method": "Calculated by the harmonic theory of Allen and Feldman, in r²SCAN+rVV10 without spin, by our plane-wave PAW DFT code. That relaxed the cell's atoms again at its volume, to 0.003 eV/Å, and found its force constants by perturbation theory, at 300 eV and Γ. They were interpolated to 4×4×4 wavevectors. The long-ranged forces of the Born charges are left out in this cell, where the filled and empty levels at that k-point, which may be a defect's, lie within 0.5 eV, and the levels there are smeared by 0.05 eV. A mode's diffusivity sums its couplings to the others by the heat flux, and we gave that sum's delta function a Gaussian's standard deviation of 0.37 meV, which is four spacings of the lower half of the modes. The modes have Bose–Einstein statistics, and the structure is frozen at every temperature. Anharmonicity, the long free paths of sound waves, any electrons' heat and a film's interfaces are left out.", "known_error": "It usually reads low, and it failed its check on changes. For about 35 chalcogenide glasses and films at room temperature, it gave a median of about 0.75 of the measured value, and 0.6 to 1.15 for eight in ten. Most bulk selenides read about 0.7, as did Ge₂Sb₂Te₅, the best-measured film, while one laboratory's films and two Te-rich glasses mostly read high. It followed the changes among bulk Ge–Ga–Se glasses, but among like tellurides it did worse than assuming none. Other temperatures are unchecked, and many such glasses soften or crystallise below 600 K.", "at_300_k_w_per_m_k": 0.151, "along_x_y_and_z_at_300_k_w_per_m_k": [0.146, 0.14, 0.165], "by_temperature_w_per_m_k": {"100 K": 0.135, "150 K": 0.144, "200 K": 0.148, "250 K": 0.149, "300 K": 0.151, "400 K": 0.152, "500 K": 0.152, "600 K": 0.152}}, "run_times": ["r²SCAN+rVV10 relaxation, perturbation theory and Allen–Feldman sums in our DFT code (100 atoms): 937 s on 16 vCPUs (AMD EPYC)."]}